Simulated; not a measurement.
{"formula": "LaAlGe", "space_group": "I4_1md", "property": "phonon-limited electrical resistivity", "method": {"name": "An attempt at harmonic phonons and their coupling to the electrons by linear response in r²SCAN, without spin–orbit coupling, and then at the Boltzmann equation, whose result our own script scales to the converged plasma energy", "program": "dft"}, "notes": ["The DFT code relaxed the crystal again in r²SCAN, where its volume is the same. Linear response gave its harmonic phonons and their coupling to the electrons, on a mesh that stands for a supercell 12 Å wide. The electrons' smearing of 0.4 eV, with which the phonons were calculated, can hide a weak charge-density wave. For the sums over the Fermi surface, the phonons and their coupling were interpolated onto a much denser mesh."], "caution": "Some of these results are doubtful; see the notes after them.", "values": {"resistivity_300K_microohm_cm": null}, "structure": {"cell": {"a": 4.377, "c": 14.759}, "sites": [["La", "4a", 0, 0, 0], ["Al", "4a", 0, 0, 0.4167], ["Ge", "4a", 0, 0, 0.5837]], "relaxed_in": "r²SCAN", "starting_structure": "a measured one from the Crystallography Open Database"}, "ground_state": {"method": "r²SCAN", "program": "dft", "energy_above_hull_meV_per_atom": 0, "magnetic_order": "none"}, "notes_on_the_results": {"notes": ["No value is given. It is a semimetal or a poor metal, with a plasma energy of 1.3 eV in r²SCAN, whose few carriers depend too much on the functional and the mesh.", "The run's numbers follow all the same. They may be far off.", "By the Boltzmann equation, phonons give a perfect crystal 57.4 μΩ cm at 300 K, as the inverse of its mean conductivity. It is 50.4 in the plane of a and b, and 79.4 along c.", "Carriers, in r²SCAN: a plasma energy of 1.28 eV, 0.09 states per eV per atom at the Fermi level, and a root mean square speed of 0.41 × 10⁶ m/s. The plasma energy is a root mean square over directions. It is 1.37 in the plane of a and b, and 1.08 along c. The density of states is averaged over much less than 0.1 eV, and a mean over that range differs from it.", "Scattering: λ = 0.09, and λ_tr = 0.09 with each collision counted by how much it turns the current. Half of λ_tr comes from phonons under 15.4 meV. The lifetime, by Drude's formula, is 51.8 fs.", "In μΩ cm, the resistivity is 1207 λ_tr over the square of the plasma energy in eV, times 0.95 for how fully 300 K excites the phonons, and times 0.93 for the rest: the current favours the states that scatter least, and the bands change within kT of the Fermi level. With only the temperature and the phonons' excitation changed, as in Ziman's formula, it rises by 0.366% per K at 300 K, and falls to 9.04 μΩ cm at 77 K, where that formula errs high. Half of the resistivity at 77 K comes from phonons under 13.3 meV.", "The mean free path, weighted by the current, is 23.1 nm. A square wire 8 nm wide along a, the best of three directions at right angles, would have 136 μΩ cm, if its walls scatter every electron diffusely. Wires in other directions may differ: in our two tests on cubic metals, they gave up to 7% more in NiAl, and about twice as much in ReO₃.", "By Drude's formula, the resistivity is scaled from the plasma energy on the Fermi surface's mesh to the converged one. The mean free path isn't scaled, and its change with the mesh isn't given. With an eighth of the points on the mesh for the Fermi surface, the resistivity comes out within 1%, and the wire's differs by under 1%. The full mesh's density of states is within 3% of the converged one. The phonons' own mesh wasn't refined. The phonons were calculated directly at none of the wavevectors that would double the primitive cell, so an instability there could be missed."], "on_the_method": {"known_error": "In our tests it gave 0.35 to 1.6 times the measured resistivities of 37 compounds, and typically 0.85 times. Those runs had passed the checks that this one failed."}}, "run_times": {"this_property": ["r²SCAN single point, 2 runs (6 atoms): 8 s (64 k-points) and 29 s (800 k-points) on 4 vCPUs (Intel Xeon).", "r²SCAN relaxation (6 atoms, 288 k-points, 2 steps): 11 s on 4 vCPUs (Intel Xeon).", "r²SCAN DFPT electron–phonon coupling with its ground state, Boltzmann resistivity and Eliashberg equations (6 atoms, 243 k-points, 9-point q-mesh, 4,608-point fine k- and q-mesh): 16 min on 16 vCPUs (AMD EPYC).", "Together these used 4.4 vCPU-hours."]}}